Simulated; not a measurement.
{"formula": "Ba3HfSn2O9", "space_group": "P-3m1", "property": "relaxed structure and formation energy", "method": {"name": "r²SCAN", "program": "dft", "known_error": "On oxides and halides in our tests, it missed measured formation enthalpies by 0.07 eV per atom and volumes by 1% on average. Its competing phases and elements may have used one too. Put on one zero, their energies agreed within 0.13 meV per atom in nine of ten, but about one magnetic run in fifty ended in another state."}, "notes": ["A learned potential took the relaxation's first steps, and DFT finished it. No distortion of lower symmetry was looked for, except any that an order of spins or orbitals brings, so the crystal may be unstable against one.", "The values with spin–orbit coupling rest on a further run, with no atom moved. All the others leave it out.", "The hull is built from a list of measured and predicted phases of these elements, in the same method. Most of those were relaxed by a learned potential and then loosely by DFT, which in a few left the potential's cell as it was.", "In our tests the cohesive energies of 22 transition metals missed by 0.4 eV per atom on average, and a compound carries its elements' errors in proportion.", "A label such as Ba1 counts that element's sites, in the structure's order.", "The formation energy is relative to bcc Ba, hcp Hf, grey Sn and O₂ molecules.", "Our list of phases has no other structure of this formula, so none was compared.", "The gap in r²SCAN is typically 20 to 30% too narrow, by our tests."], "values": {"formation_energy_eV_per_atom": -2.874, "energy_above_hull_meV_per_atom": 0, "cohesive_energy_eV_per_atom": 5.85, "band_gap_eV": 3.37, "gap_is_direct": false, "least_direct_gap_eV": 3.61, "density_g_per_cm3": 7.55, "volume_Å3_per_atom": 14.25, "magnetic_order": "none", "formation_energy_with_spin_orbit_eV_per_atom": -2.87, "band_gap_with_spin_orbit_eV": 3.37, "least_direct_gap_with_spin_orbit_eV": 3.62, "dimensions_of_bonding": 3, "is_polar": false, "nearest_neighbours_Å": {"Sn–O": 2.06, "Hf–O": 2.08, "Ba–O": 2.91}, "neighbours": {"Ba1": "12 O at 2.93 Å [BaO₁₂ cuboctahedron]", "Ba2": "12 O (3 at 2.91, 6 at 2.93 and 3 at 2.95 Å) [BaO₁₂ cuboctahedron]", "Hf": "6 O at 2.08 Å [HfO₆ octahedron]", "Sn": "6 O (3 at 2.06 and 3 at 2.07 Å) [SnO₆ octahedron]", "O1": "2 Sn at 2.07 Å (180° apart) and 4 Ba (2 at 2.91 and 2 at 2.93 Å)", "O2": "1 Sn at 2.06 Å, 1 Hf at 2.08 Å (Sn–O–Hf 180°) and 4 Ba (3 at 2.93 and 1 at 2.95 Å)"}, "shortest_distances_of_other_pairs_Å": {"Ba–Sn": 3.57, "Ba–Hf": 3.59}, "lowest_mixture_of_other_formulas": [{"formula": "Ba2HfSnO6", "space_group": "Fm-3m", "share_of_atoms": 0.667, "formation_energy_eV_per_atom": -3.077, "structure_is_from": "Alexandria"}, {"formula": "BaSnO3", "space_group": "Pm-3m", "share_of_atoms": 0.333, "formation_energy_eV_per_atom": -2.463, "structure_is_from": "the Materials Project"}], "energy_above_that_mixture_meV_per_atom": -2}, "structure": {"cell": {"a": 5.862, "c": 7.181}, "sites": [["Ba", "1a", 0, 0, 0], ["Ba", "2d", "1/3", "2/3", 0.3303], ["Hf", "1b", 0, 0, 0.5], ["Sn", "2d", "1/3", "2/3", 0.833], ["O", "3e", 0.5, 0, 0], ["O", "6i", 0.1671, 0.8329, 0.6673]], "relaxed_in": "r²SCAN", "before_relaxation": {"source": "a calculated one from the Alexandria database", "space_group": "P-3m1", "cell": {"a": 5.927, "c": 7.26}, "sites": [["Ba", "1a", 0, 0, 0], ["Ba", "2d", "1/3", "2/3", 0.3297], ["Hf", "1b", 0, 0, 0.5], ["Sn", "2d", "1/3", "2/3", 0.8316], ["O", "3e", 0.5, 0, 0], ["O", "6i", 0.1663, 0.8337, 0.6661]]}}, "notes_on_the_results": {"notes": ["Through its 12 O, Ba1 shares faces with 6 Ba, 2 Hf and 6 Sn, and corners with 12 Ba. Through its 12 O, Ba2 shares faces with 6 Ba, 3 Hf and 5 Sn, and corners with 12 Ba. Through its 6 O, Hf shares faces with 8 Ba, and corners with 6 Sn. Through its 6 O, Sn shares faces with 8 Ba, and corners with 3 Hf and 3 Sn (Sn–O–Sn 180°).", "The relaxed crystal is itself among the listed phases, one from Alexandria.", "No moments survive from a start with parallel spins.", "The band gap is indirect, from A to Γ. The least direct gap lies at Γ."]}, "run_times": {"relaxation_and_ground_state": ["The learned potential PET-MAD, first guess at the structure, which DFT may not use (15 atoms): 19 s on 4 vCPUs (AMD EPYC).", "r²SCAN single point, 3 runs (15 atoms): from 9 s (36 k-points) to 16 s (243 k-points) on 4 vCPUs (AMD EPYC), summing to 38 s.", "r²SCAN relaxation (15 atoms, 4×4×4 k-mesh, 5 steps): 19 s on 4 vCPUs (AMD EPYC).", "r²SCAN single point with band energies, 3 runs (15 atoms, 4×4×4 k-mesh): from 9 s (bands at 6 k-points) to 16 s (bands at 39 k-points) on 4 vCPUs (AMD EPYC), summing to 36 s.", "r²SCAN+SOC single point with band energies (15 atoms, 36 k-points, bands at 8 k-points): 10 s on 16 vCPUs (AMD EPYC).", "Together these used 10 vCPU-minutes."]}}